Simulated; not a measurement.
{"formula": "La2MgSn9", "space_group": "P4/mmm", "property": "Bader charges", "method": {"name": "r²SCAN, with Bader's analysis of the density", "program": "our DFT code", "known_error": "In our tests on over 100 crystals, our DFT code's and VASP's mean charges of an element differed by 0.01 e in the median, and by about 0.3 e at most, in perchlorates, where our DFT code's match a calculation with all the electrons."}, "notes": ["Sites are numbered by element in the order of the structure's list, and are given only where an element's atoms differ by 0.05 e or more.", "A Bader charge is not an oxidation state: in a salt it's usually smaller, and in an alloy it also counts how the atoms share the space.", "Our own script averages the atoms' charges, and gives any maximum of the density on a bond between two like atoms of a non-metal or metalloid to those atoms.", "Electrons between the atoms, as in an electride, count as an atom's unless the density has a maximum there.", "The values leave out spin–orbit coupling.", "The remaining notes are on the crystal's structure and ground state.", "r²SCAN puts grey tin, the reference for Sn, about 0.1 eV per atom too far below white tin, the metal (against the real difference in Mehl et al., arXiv:2010.07168). So a metal's formation energy can be about 0.1 eV too high for each Sn atom, as our fit to measured intermetallics also finds, with a wide scatter. That changes its energy above the hull only where elemental Sn is a competing phase."], "structure": {"cell": {"a": 4.779, "c": 14.144}, "sites": [["La", "2g", 0, 0, 0.3342], ["Mg", "1a", 0, 0, 0], ["Sn", "1c", 0.5, 0.5, 0], ["Sn", "2e", 0, 0.5, 0.5], ["Sn", "2h", 0.5, 0.5, 0.3267], ["Sn", "4i", 0, 0.5, 0.1546]], "relaxed_in": "r²SCAN", "starting_structure": "a calculated one from the Alexandria database"}, "values": {"mean_charges_e": {"La": 1.34, "Mg": 1.53, "Sn": -0.47}, "charges_of_unlike_sites_e": {"Sn1": -0.32, "Sn2": -0.48, "Sn3": -0.48, "Sn4": -0.49}, "mean_basin_volumes_Å3": {"La": 23.2, "Mg": 7.9, "Sn": 29.9}}, "ground_state": {"method": "r²SCAN", "program": "our DFT code", "energy_above_hull_meV_per_atom": 74, "magnetic_order": "none"}, "run_times": {"this_property": ["Our DFT code, r²SCAN single point with Bader charges (12 atoms, 300 k-points): 19 s on 4 vCPUs (AMD EPYC)."]}}